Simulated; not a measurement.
{"material": "amorphous Hf₃₃Al₂₉La₂₅Zr₁₃ oxide", "nominal_atomic_percent": {"Al": 10.62, "Hf": 12.09, "La": 9.16, "O": 63.37, "Zr": 4.76}, "how_its_cells_were_made": "The learned potential PET-MAD-S 1.6 cooled 6 melts of about 101 atoms (starting temperature 4300 to 4500 K) at 95 to 99 K/ps, with its pressure corrected to DFT's, to 45% of their starting temperature, and then to 300 K in a few ps. VASP, in r²SCAN+rVV10 without spin, then relaxed each glass's atoms and volume at 0 K. Springs kept the hot anions from pairing. So fast a quench leaves more disorder than a real glass has, and the composition may really crystallise or unmix.", "cells": 6, "density": {"method": "The volume that VASP's r²SCAN+rVV10 gave after the learned potential's quench.", "known_error": "It was 4% from the measured density (root mean square) in 45 oxide glasses and dense films.", "g_per_cm3": 6.4}, "thermal_conductivity": {"method": "Calculated by the harmonic theory of Allen and Feldman, in r²SCAN+rVV10 without spin, by our plane-wave PAW DFT code. That relaxed each cell's atoms again at its volume, to 0.003 eV/Å, and found its force constants by perturbation theory, at 500 eV and Γ. They were interpolated to 4×4×4 wavevectors, with the long-ranged forces of the Born charges. A mode's diffusivity sums its couplings to the others by the heat flux, and we gave that sum's delta function a Gaussian's standard deviation of 1.1 to 1.2 meV, which is four spacings of the lower half of the modes. The modes have Bose–Einstein statistics, and the structure is frozen at every temperature. Anharmonicity, the long free paths of sound waves, any electrons' heat and a film's interfaces are left out.", "known_error": "It usually reads low, and it failed its check on films. For about 55 bulk oxide glasses at room temperature, it gave a median 0.8 of the measured value, and 0.65 to 1.1 for eight in ten. About a quarter of those were measured as diffusivities, which we multiplied by our own heat capacities. For 19 oxide and nitride films the median was 0.8 too, but that range was 0.5 to 1.6, and it predicted the changes between one laboratory's films no better than assuming none. In–Zn and In–Ga–Zn oxides read 0.45 to 0.75, and no oxide of Hf or Zr could be checked. Other temperatures are nearly unchecked, and the cold values can be much lower still, as Si₃N₄'s was at 100 K.", "numerical_tests": "In tests on three to fourteen oxide cells each, other k-points, a higher cutoff or HSE06 moved the value at 300 K by under 2%. Twice the atoms moved Al₂O₃'s by 2%, and SiO₂'s by −1 ± 8%. VASP's force constants, with our own sum, agreed within 3% in two cells.", "cautions": ["Some of these results are doubtful; see the notes after them."], "at_300_k_w_per_m_k": 0.778, "its_standard_error_over_the_cells": 0.005, "by_cell_at_300_k_w_per_m_k": {"1": 0.776, "2": 0.776, "3": 0.758, "4": 0.783, "5": 0.777, "6": 0.795}, "thermal_diffusivity_at_300_k_mm2_per_s": 0.335, "by_temperature_w_per_m_k": {"100 K": 0.378, "150 K": 0.526, "200 K": 0.638, "250 K": 0.719, "300 K": 0.778, "400 K": 0.851, "500 K": 0.893, "600 K": 0.918}, "notes_on_the_results": {"cautions": ["In cell 6, some interpolated modes away from Γ are imaginary, and are left out."]}}, "minimum_thermal_conductivity": {"method": "Cahill and Pohl's formula, for comparison, with the speeds of sound from Voigt's averages of VASP's r²SCAN+rVV10 elastic constants. For those a learned potential proposed how the ions follow a strain.", "known_error": "For about 75 oxides and nitrides, the value at 300 K was a median 1.0 times the measured one, and 0.7 to 1.6 for eight in ten. Such cells' Young's moduli average about a fifth under the measured ones, so the speeds are probably a tenth low.", "longitudinal_and_transverse_speeds_km_per_s": [4.91, 2.57], "at_300_k_w_per_m_k": 0.9, "at_high_temperature_w_per_m_k": 0.99}, "thermodynamics": {"method": "Our harmonic sums over the same r²SCAN+rVV10 modes of our DFT code, at constant volume.", "known_error": "They weren't checked against measurements. They leave out anharmonicity, expansion, the glass transition and the configurational entropy.", "heat_capacity_j_per_g_k": {"100 K": 0.151, "150 K": 0.226, "200 K": 0.285, "250 K": 0.329, "300 K": 0.362, "400 K": 0.405, "500 K": 0.43, "600 K": 0.445}, "vibrational_entropy_at_300_k_j_per_k_and_mole_of_atoms": 19.9, "zero_point_energy_mev_per_atom": 69.6}, "vibrations": {"method": "Our sums over the same harmonic r²SCAN+rVV10 modes and Allen–Feldman diffusivities of our DFT code, with the cells pooled. A participation ratio is 1 where all atoms share a mode's energy equally.", "known_error": "They weren't checked against measurements. In four cells of various glasses, VASP's wavenumbers agreed within about 5 cm⁻¹ (root mean square). So small a cell describes the lowest band poorly, and overstates a localised mode's participation ratio.", "columns": ["per cent of the modes", "their mean diffusivity in mm²/s", "per cent of the conductivity at 300 K", "their mean participation ratio at Γ", "per cent of the infrared intensity at Γ, by the Born charges of every cell"], "by_wavenumber_per_cm": {"0 to 50": [2.0, 0.783, 6.3, 0.14, 0.2], "50 to 100": [8.1, 0.466, 14.8, 0.2, 1.1], "100 to 150": [9.4, 0.368, 13.4, 0.25, 2.1], "150 to 200": [8.2, 0.319, 9.9, 0.35, 3.9], "200 to 250": [8.3, 0.297, 8.9, 0.39, 6.6], "250 to 300": [7.8, 0.306, 8.3, 0.41, 9.4], "300 to 350": [7.0, 0.314, 7.2, 0.4, 9.5], "350 to 400": [7.1, 0.314, 6.8, 0.37, 10.8], "400 to 450": [6.6, 0.305, 5.7, 0.35, 9.1], "450 to 500": [6.3, 0.296, 4.9, 0.32, 9.8], "500 to 550": [5.7, 0.297, 4.1, 0.3, 7.9], "550 to 600": [4.8, 0.289, 3.0, 0.29, 7.8], "600 to 650": [4.0, 0.287, 2.3, 0.29, 4.5], "650 to 700": [3.6, 0.254, 1.6, 0.22, 4.9], "700 to 750": [3.6, 0.224, 1.3, 0.2, 4.2], "750 to 800": [3.2, 0.169, 0.8, 0.16, 3.0], "800 to 850": [2.6, 0.175, 0.6, 0.13, 2.9], "850 to 900": [1.3, 0.126, 0.2, 0.07, 1.5], "900 to 950": [0.3, 0.046, 0.0, 0.02, 0.6], "950 to 1000": [0.1, 0.04, 0.0, 0.02, 0.1]}}, "dielectric_response": {"method": "Perturbation theory in r²SCAN+rVV10 by our DFT code, on a shifted 2×2×2 mesh, with the ions' part from the harmonic modes at Γ. One soft mode can dominate that part in a cell, so these are medians over every cell.", "known_error": "These weren't themselves checked against measurements. In 356 oxide cells both constants were a median 2% above those of a method in VASP, whose static constant erred by about 25% against measured oxides. That one was 1.6 to 1.8 times too high for five of nine films with much La or Zr, and only 0.4 to 0.6 of the four highest measured constants, those of Nb₂O₅, SrTa₂O₆, LaLuO₃ and a bismuth borate.", "electronic_dielectric_constant": 3.88, "static_dielectric_constant": 17.7, "mean_born_charges_e": {"Al": 2.84, "Hf": 4.7, "La": 4.19, "O": -2.34, "Zr": 4.78}}, "run_times": ["r²SCAN+rVV10 relaxation, perturbation theory with a field and Allen–Feldman sums in our DFT code, 6 runs (98 to 104 atoms): 574 to 771 s each on 16 vCPUs (AMD EPYC)."]}